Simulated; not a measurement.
{"formula": "Ba3YRu2O9", "space_group": "P-3m1", "property": "magnetocrystalline anisotropy and orbital moments", "method": {"name": "r²SCAN with spin–orbit coupling, by second variation with a local stand-in for r²SCAN's exchange–correlation kernel in the spins' response", "program": "dft", "known_error": "On 20 ferromagnetic metals in our tests, given their measured structures and orders, it had the measured easy direction for 15 and the anisotropy constant within a factor of two for 10, but another order can reverse its sign."}, "notes": ["These values belong to the calculated collinear order, which may well not be the real one, and another order would have others.", "The finest k-mesh has 1,944 points, with 121 empty bands and a smearing of 0.1 eV.", "An element's sites are numbered as they come in the structure.", "The remaining notes are on the crystal's structure and ground state.", "Without a U, r²SCAN can turn an insulating oxide or halide with moments into a metal.", "r²SCAN can give a metal moments that are too large, or that the real one lacks, and can choose the wrong order."], "caution": "The crystal's structure or ground state is in some doubt; see the notes after the results.", "values": {"anisotropy_constant_MJ_per_m3": null}, "structure": {"cell": {"a": 5.817, "c": 7.165}, "sites": [["Ba", "1a", 0, 0, 0], ["Ba", "2d", "1/3", "2/3", 0.3237], ["Y", "1b", 0, 0, 0.5], ["Ru", "2d", "1/3", "2/3", 0.8386], ["O", "3e", 0.5, 0, 0], ["O", "6i", 0.1768, 0.8232, 0.6822]], "relaxed_in": "r²SCAN", "starting_structure": "a calculated one from the Alexandria database"}, "ground_state": {"method": "r²SCAN", "program": "dft", "energy_above_hull_meV_per_atom": 11, "magnetic_order": "ferromagnetic", "kind_of_order_is_decided_in_this_method": false}, "notes_on_the_results": {"notes": ["None of the figures below is given as a value, since it is an oxide or a halide that comes out as a metal, which is often false and then spoils the anisotropy.", "Spin–orbit coupling is added to the collinear state by second variation. In r²SCAN the spin moments within atomic spheres are Ru 1.32, O1 0.22, O2 0.11 μB. The net spin moment gives μ₀M = 0.28 T.", "The spins come out lying in the plane at right angles to c. Along c they cost 0.280 meV per magnetic atom more, so K = −0.43 MJ/m³, to within about 0.02 from the k-points and their smearing.", "Orbital moments within atomic spheres, in second variation, with the spins along c and then along a, and positive where parallel to the atom's spin: Ru 0.010 and 0.017; O1 0.005 and 0.004; O2 0.004 and 0.004 μB.", "The remaining notes are on the crystal's structure and ground state.", "The crystal lies 11 meV per atom above another structure of this formula, one from the Materials Project in space group P6_3/mmc.", "The magnetic order is undecided, since the lowest states are too close to rank with confidence.", "The Ru ions lie on a symmetry axis and, by a rough count from the net moment, may have their d level partly filled, and no run started from a Jahn–Teller distortion that alternates from ion to ion. So r²SCAN could have missed a gap that needs such a distortion, or an order of the orbitals or charges.", "The ground state leaves out spin–orbit coupling, which is strong on Ru, and can change or remove the moments, and with them the order and any gap."]}, "run_times": {"this_property": ["r²SCAN single point with force-theorem magnetic anisotropy, 2 runs (15 atoms, 243 k-points, spin-polarised): 36 s and 99 s (1,944-point k-mesh for the non-self-consistent bands) on 16 vCPUs (AMD EPYC).", "pymatgen, Ewald sums of magnetic dipoles: 1 s on 4 vCPUs (AMD EPYC).", "Together these used 36 vCPU-minutes."]}}